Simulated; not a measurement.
{"series": "Responses to fields and strains: ZrO2 with n Ca on cation sites and n anion vacancies, in a cell of 32 formula units, stress-free", "what_changes": "the number n", "about": "These values are gathered from the members' own records, and the series may have further members that aren't given here. A pair of members is compared in the methods that have both. The methods disagree on it if two put it in opposite orders, each by more than any stated margin, and it's otherwise too close to tell if one is within that margin. Signs are counted likewise. A percentage is null where the mean size is within the margin. Agreement between methods doesn't show that they're right.", "quantities": [{"quantity": "the polar phase's mean static permittivity", "methods_and_checks": ["DFT, for one domain at 0 K, from structures that the learned potential PET-MAD proposed. Each functional has its own relaxations. Against measurements, the static permittivity of stress-free cells in r²SCAN+rVV10 had errors of −31 to +145% (8 values) in HfO2 and its alloys and −11 to +27% (6 values) in ZrO2 and its alloys."], "members": [{"member": "n = 0 (Zr32O64)", "r²SCAN+rVV10": 25.0, "r²SCAN": 25.8, "PBEsol": 26.4, "LDA": 24.5, "HSE06": 24.8}, {"member": "n = 1 (Zr31CaO63)", "r²SCAN+rVV10": 25.1, "r²SCAN": 25.9, "PBEsol": 26.4, "LDA": 24.7, "HSE06": 24.9}, {"member": "n = 2 (Zr30Ca2O62)", "note": "In every method the polar cell lies 42% of the way from the pure phase to the tetragonal phase, so its piezoelectric constants can be far from an undistorted one's.", "r²SCAN+rVV10": 32.2, "r²SCAN": 33.2, "PBEsol": 32.8, "HSE06": 31.4}, {"member": "n = 3 (Zr29Ca3O61)", "note": "In every method the polar cell lies 27 to 42% of the way from the pure phase to the tetragonal phase, so its piezoelectric constants can be far from an undistorted one's.", "r²SCAN+rVV10": 27.4, "PBEsol": 28.8, "LDA": 26.9, "HSE06": 39.5}], "agreement": {"margin": 0.3, "all methods": {"on_each_member's_sign": {"agree": 4, "disagree": 0}, "on_each_pair's_order": {"agree": 4, "disagree": 1, "too_close_to_tell": 1}}, "PBEsol against r²SCAN+rVV10": {"on_each_member's_sign": {"agree": 4, "disagree": 0}, "on_each_pair's_order": {"agree": 5, "disagree": 0, "too_close_to_tell": 1}, "mean_difference": 1.17, "mean_absolute_difference_as_percent_of_the_mean_size": 4.3, "mean_absolute_difference_in_changes_between_members_as_percent_of_their_mean_size": 10.5}, "HSE06 against r²SCAN+rVV10": {"on_each_member's_sign": {"agree": 4, "disagree": 0}, "on_each_pair's_order": {"agree": 4, "disagree": 1, "too_close_to_tell": 1}, "mean_difference": 2.72, "mean_absolute_difference_as_percent_of_the_mean_size": 12.1, "mean_absolute_difference_in_changes_between_members_as_percent_of_their_mean_size": 161.9}, "r²SCAN against r²SCAN+rVV10": {"on_each_member's_sign": {"agree": 3, "disagree": 0}, "on_each_pair's_order": {"agree": 2, "disagree": 0, "too_close_to_tell": 1}, "mean_difference": 0.867, "mean_absolute_difference_as_percent_of_the_mean_size": 3.2, "mean_absolute_difference_in_changes_between_members_as_percent_of_their_mean_size": 2.8}, "LDA against r²SCAN+rVV10": {"on_each_member's_sign": {"agree": 3, "disagree": 0}, "on_each_pair's_order": {"agree": 2, "disagree": 0, "too_close_to_tell": 1}, "mean_difference": -0.467, "mean_absolute_difference_as_percent_of_the_mean_size": 1.8, "mean_absolute_difference_in_changes_between_members_as_percent_of_their_mean_size": 4.2}}}, {"quantity": "the polar phase's e33, in C/m²", "methods_and_checks": ["DFT, for one domain at 0 K, from structures that the learned potential PET-MAD proposed. Each functional has its own relaxations. Signs are for an axis along the polarisation, as counted from the fluorite structure. This quantity wasn't checked against measurements in HfO2 or ZrO2."], "members": [{"member": "n = 0 (Zr32O64)", "r²SCAN+rVV10": -1.66, "r²SCAN": -1.48, "PBEsol": -1.56, "LDA": -1.78, "HSE06": -1.41}, {"member": "n = 1 (Zr31CaO63)", "r²SCAN+rVV10": -1.49, "r²SCAN": -1.29, "PBEsol": -1.38, "LDA": -1.62, "HSE06": -1.19}, {"member": "n = 2 (Zr30Ca2O62)", "note": "In every method the polar cell lies 42% of the way from the pure phase to the tetragonal phase, so its piezoelectric constants can be far from an undistorted one's.", "r²SCAN": 0.23, "PBEsol": 0.24, "HSE06": 0.19}, {"member": "n = 3 (Zr29Ca3O61)", "note": "In every method the polar cell lies 27 to 42% of the way from the pure phase to the tetragonal phase, so its piezoelectric constants can be far from an undistorted one's.", "PBEsol": -0.77, "LDA": -0.97, "HSE06": 3.4}]}, {"quantity": "the polar phase's d33 with its plane clamped, in pm/V", "methods_and_checks": ["DFT, for one domain at 0 K, from structures that the learned potential PET-MAD proposed. Each functional has its own relaxations. Signs are for an axis along the polarisation, as counted from the fluorite structure. This quantity wasn't checked against measurements in HfO2 or ZrO2."], "members": [{"member": "n = 0 (Zr32O64)", "r²SCAN+rVV10": -4.43, "r²SCAN": -3.9, "PBEsol": -4.29, "LDA": -4.76, "HSE06": -3.56}, {"member": "n = 1 (Zr31CaO63)", "r²SCAN+rVV10": -4.03, "r²SCAN": -3.45, "PBEsol": -3.83, "LDA": -4.35, "HSE06": -3.06}, {"member": "n = 2 (Zr30Ca2O62)", "note": "In every method the polar cell lies 42% of the way from the pure phase to the tetragonal phase, so its piezoelectric constants can be far from an undistorted one's.", "r²SCAN": 0.72, "PBEsol": 0.78, "HSE06": 0.58}, {"member": "n = 3 (Zr29Ca3O61)", "note": "In every method the polar cell lies 27 to 42% of the way from the pure phase to the tetragonal phase, so its piezoelectric constants can be far from an undistorted one's. The polar phase's softest strain has a modulus of 60 GPa in r²SCAN+rVV10, 57 GPa in PBEsol, 59 GPa in LDA and 32 GPa in HSE06, so the constants d that involve it are uncertain.", "LDA": -2.71, "HSE06": 13.57}]}, {"quantity": "the tetragonal phase's mean static permittivity", "methods_and_checks": ["DFT, for one domain at 0 K, from structures that the learned potential PET-MAD proposed. Each functional has its own relaxations. Against measurements, the static permittivity of stress-free cells in r²SCAN+rVV10 had errors of −31 to +145% (8 values) in HfO2 and its alloys and −11 to +27% (6 values) in ZrO2 and its alloys."], "members": [{"member": "n = 0 (Zr32O64)", "r²SCAN+rVV10": 48.7, "r²SCAN": 56.8, "PBEsol": 51.5, "LDA": 40.2, "HSE06": 52.3}, {"member": "n = 1 (Zr31CaO63)", "r²SCAN+rVV10": 45.6, "r²SCAN": 52.8, "PBEsol": 48.7, "LDA": 38.5, "HSE06": 49.9}, {"member": "n = 2 (Zr30Ca2O62)", "note": "In r²SCAN, PBEsol and HSE06 the tetragonal cell has distorted with the cell's own period, and only 49 to 62% of the Hf and Zr that could have eight bonds keep them. That can halve its permittivity. The other methods are in a less distorted form. In r²SCAN+rVV10 the tetragonal cell would deform if it were wholly free, so its permittivity is only that of a held cell. The other methods weren't tested for that.", "PBEsol": 44.2, "LDA": 36.0, "HSE06": 33.5}, {"member": "n = 3 (Zr29Ca3O61)", "note": "In r²SCAN, PBEsol and HSE06 the tetragonal cell has distorted with the cell's own period, and only 72 to 77% of the Hf and Zr that could have eight bonds keep them. That can halve its permittivity. The other methods are in a less distorted form.", "r²SCAN+rVV10": 34.9, "r²SCAN": 37.6, "PBEsol": 36.9, "LDA": 33.6, "HSE06": 34.9}]}, {"quantity": "the monoclinic phase's mean static permittivity", "methods_and_checks": ["DFT, for one domain at 0 K, from structures that the learned potential PET-MAD proposed. Each functional has its own relaxations. Against measurements, the static permittivity of stress-free cells in r²SCAN+rVV10 had errors of −31 to +145% (8 values) in HfO2 and its alloys and −11 to +27% (6 values) in ZrO2 and its alloys."], "members": [{"member": "n = 0 (Zr32O64)", "r²SCAN+rVV10": 19.8, "r²SCAN": 20.1, "PBEsol": 20.6, "LDA": 19.5, "HSE06": 19.2}, {"member": "n = 1 (Zr31CaO63)", "r²SCAN+rVV10": 19.5, "r²SCAN": 19.9, "PBEsol": 20.4, "LDA": 19.2, "HSE06": 19.1}, {"member": "n = 2 (Zr30Ca2O62)", "r²SCAN+rVV10": 19.3, "r²SCAN": 19.7, "PBEsol": 20.1, "LDA": 18.9, "HSE06": 19.1}, {"member": "n = 3 (Zr29Ca3O61)", "r²SCAN+rVV10": 19.0, "r²SCAN": 19.5, "PBEsol": 19.9, "LDA": 18.6, "HSE06": 18.8}], "agreement": {"margin": 0.2, "all methods": {"on_each_member's_sign": {"agree": 4, "disagree": 0}, "on_each_pair's_order": {"agree": 2, "disagree": 0, "too_close_to_tell": 4}}, "r²SCAN against r²SCAN+rVV10": {"on_each_member's_sign": {"agree": 4, "disagree": 0}, "on_each_pair's_order": {"agree": 3, "disagree": 0, "too_close_to_tell": 3}, "mean_difference": 0.4, "mean_absolute_difference_as_percent_of_the_mean_size": 2.1, "mean_absolute_difference_in_changes_between_members_as_percent_of_their_mean_size": 23.1}, "PBEsol against r²SCAN+rVV10": {"on_each_member's_sign": {"agree": 4, "disagree": 0}, "on_each_pair's_order": {"agree": 3, "disagree": 0, "too_close_to_tell": 3}, "mean_difference": 0.85, "mean_absolute_difference_as_percent_of_the_mean_size": 4.4, "mean_absolute_difference_in_changes_between_members_as_percent_of_their_mean_size": 15.4}, "LDA against r²SCAN+rVV10": {"on_each_member's_sign": {"agree": 4, "disagree": 0}, "on_each_pair's_order": {"agree": 5, "disagree": 0, "too_close_to_tell": 1}, "mean_difference": -0.35, "mean_absolute_difference_as_percent_of_the_mean_size": 1.8, "mean_absolute_difference_in_changes_between_members_as_percent_of_their_mean_size": 15.4}, "HSE06 against r²SCAN+rVV10": {"on_each_member's_sign": {"agree": 4, "disagree": 0}, "on_each_pair's_order": {"agree": 3, "disagree": 0, "too_close_to_tell": 3}, "mean_difference": -0.35, "mean_absolute_difference_as_percent_of_the_mean_size": 1.8, "mean_absolute_difference_in_changes_between_members_as_percent_of_their_mean_size": 53.8}}}]}